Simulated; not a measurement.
{"material": "PtCoO₂ on GaN(000-1)", "family": "contacts to nitride semiconductors", "design": {"semiconductor": "GaN", "face": "(000-1)", "contact": "PtCoO2"}, "name": "PtCoO₂ on GaN(000-1)", "semiconductor": "GaN", "semiconductor_face": "(000-1)", "contact": "PtCoO2", "contact_structure": "delafossite", "contact_space_group": "R-3m", "spin": "none, so any magnetic order is left out", "terminating_element": null, "segregated_element": null, "method": "Periodic cells of alternating semiconductor and contact, each with two interfaces and its own orientation of the contact, which takes the strain. The learned potential PET-MAD chose each cell's endings and arrangement. Our DFT code then relaxed all but the semiconductor's middle in r²SCAN (PAW, 480 eV). A barrier joins r²SCAN's Fermi level to the bulk's HSE06 band edges through the electrostatic potential in that middle, with spin–orbit coupling in the valence edge. It is the named face's, and the interface energy is the mean of that face's and the opposite one's. The interface energy is against the bulk semiconductor and the strained contact, whose strain energy is the learned potential's, at the chemical potentials given, which are in the middle of any range that is left free, and against the pure element for any added atoms. That with no reservoir has each cell at the potentials that favour it least, of those that the two crystals allow. A relaxation has settled once its forces are under 0.12 eV/Å and the next step promises under 0.03 eV, or once they are under 0.35 eV/Å and two steps have gained under 0.03 eV.", "check_against_measurements": {"summary": "This method failed its comparison with measurements on such contacts. Against published electron barriers of 13 contacts on GaN and AlN, it was 1.16 eV off (root mean square), though studies of n-type and p-type layers differ by more than that among themselves. Within one study, the difference between two contacts was 1.00 eV off, which is worse than the 0.42 eV of predicting none. AlGaN₂, BN, most compounds and interface energies are unchecked. That comparison came before the search was made to favour stoichiometric faces, and a rerun of most of its cases was still worse than predicting none. The calculated gaps of GaN and AlN are 3.15 and 5.61 eV, against a measured 3.43 (Liu et al., MRS Proceedings) and 6.02 (Physical Review B 82, 075208, 2010). So these values are this method's, and aren't known to be a real contact's.", "properties": {}}, "notes": ["on this polar face the barrier is rough, as the potential's slope in the semiconductor's middle is followed in a straight line to the face", "every interface is clean and at 0 K; the search lets the outer 3 to 4 Å of each crystal mix, which for a reactive metal can take up most or all of the contact, as that may be only 11 Å thick", "the search is short and can miss the lowest arrangement, and the barriers have no image lowering or band bending", "the k-mesh is shifted to leave out the zone's centre, so states at a band's very edge aren't sampled; a negative barrier means that the Fermi level lies in the band, and its size is rough", "VASP supplied the band edges' small steps from the k-mesh to the true extrema, and the spin–orbit shift", "in choosing the cells, any more or less N than a stoichiometric face has was priced at whichever end of the semiconductor's range of chemical potentials favours it least", "the search could add or remove outer atoms, so the element that meets the contact needn't be the one that usually ends this face"], "caution": "Some of these results are doubtful; see the notes after them.", "electron_barrier_eV": 1.48, "hole_barrier_eV": 1.67, "hse06_band_gap_eV": 3.15, "interface_energy_J_per_m2": -1.26, "interface_energy_with_no_reservoir_J_per_m2": 1.39, "values_are": "means over the cells", "cells_without_a_result": 0, "barrier_standard_error_eV": 1.79, "barrier_standard_error_is": "from these cells' scatter", "chemical_potentials_against_the_elements_eV": {"Ga": -0.65, "N": -0.65, "Pt": -1.44, "Co": -1.44, "O": -0.72}, "cells": [{"contact_face": "(0001)", "contact_strains_percent": [-0.3, -0.3], "area_angstrom2": 61.6, "formula": "Co18Ga70N63O45Pt18", "electron_barrier_eV": -0.31, "hole_barrier_eV": 3.46, "interface_energy_J_per_m2": -1.28, "rough_electron_barrier_at_the_opposite_face_eV": 0.38, "k_mesh": [4, 4, 1], "largest_force_eV_per_angstrom": 0.05, "relaxation_settled": true, "thickest_mixed_layer_angstrom": 0.0, "contact_atoms": 81, "contact_atoms_over_3.6_angstrom_from_the_semiconductors": 45, "structure_from_the_learned_potential": {"lattice_angstrom": [[6.377, 5.523, 0.0], [-7.971, 2.761, 0.0], [-0.001, -3.666, 37.8]], "species": ["O", "O", "O", "O", "O", "O", "O", "O", "O", "Co", "Co", "Co", "Co", "Co", "Co", "Co", "Co", "Co", "O", "O", "O", "O", "O", "O", "O", "O", "O", "Ga", "Ga", "Ga", "Ga", "Ga", "Ga", "Ga", "N", "N", "N", "N", "N", "N", "N", "Ga", "Ga", "Ga", "Ga", "Ga", "Ga", "Ga", "N", "N", "N", "N", "N", "N", "N", "Ga", "Ga", "Ga", "Ga", "Ga", "Ga", "Ga", "N", "N", "N", "N", "N", "N", "N", "Ga", "Ga", "Ga", "Ga", "Ga", "Ga", "Ga", "N", "N", "N", "N", "N", "N", "N", "Ga", "Ga", "Ga", "Ga", "Ga", "Ga", "Ga", "N", "N", "N", "N", "N", "N", "N", "Ga", "Ga", "Ga", "Ga", "Ga", "Ga", "Ga", "N", "N", "N", "N", "N", "N", "N", "Ga", "Ga", "Ga", "Ga", "Ga", "Ga", "Ga", "N", "N", "N", "N", "N", "N", "N", "Ga", "Ga", "Ga", "Ga", "Ga", "Ga", "Ga", "N", "N", "N", "N", "N", "N", "N", "Ga", "Ga", "Ga", "Ga", "Ga", "Ga", "Ga", "N", "N", "N", "N", "N", "N", "N", "Ga", "Ga", "Ga", "Ga", "Ga", "Ga", "Ga", "O", "O", "O", "O", "O", "O", "O", "O", "O", "Pt", "Pt", "Pt", "Pt", "Pt", "Pt", "Pt", "Pt", "Pt", "O", "O", "O", "O", "O", "O", "O", "O", "O", "Co", "Co", "Co", "Co", "Co", "Co", "Co", "Co", "Co", "O", "O", "O", "O", "O", "O", "O", "O", "O", "Pt", "Pt", "Pt", "Pt", "Pt", "Pt", "Pt", "Pt", "Pt"], "cartesian_positions_angstrom": [[0.557, 2.177, -14.511], [-4.768, 3.943, -14.511], [-0.576, 7.672, -14.511], [-2.126, 3.055, -14.486], [0.006, 4.909, -14.486], [-2.665, 5.828, -14.486], [4.757, 5.859, -14.482], [2.697, 3.988, -14.482], [2.107, 6.708, -14.482], [-0.001, 0.655, -13.566], [2.164, 2.426, -13.566], [-5.356, 2.428, -13.565], [-1.082, 6.131, -13.531], [-3.18, 4.275, -13.531], [-0.524, 3.385, -13.531], [4.272, 4.313, -13.512], [1.601, 5.181, -13.513], [-2.689, 1.537, -13.512], [-6.378, 3.679, -12.644], [-1.593, 4.598, -12.521], [1.136, 3.596, -12.512], [-3.829, 2.737, -12.512], [-2.09, 7.464, -12.511], [3.188, 5.519, -12.512], [-4.135, 5.501, -12.502], [0.458, 6.349, -12.502], [-1.107, 1.946, -12.501], [-3.232, 5.5, -10.704], [-1.553, 2.728, -10.703], [0.007, 5.567, -10.704], [-1.615, 8.216, -10.695], [1.552, 2.81, -10.696], [-4.714, 2.768, -10.695], [3.19, 5.519, -10.596], [-6.375, 3.677, -10.105], [-3.143, 3.679, -10.057], [-1.614, 6.4, -10.057], [-0.022, 3.714, -10.057], [-1.579, 0.892, -10.034], [3.162, 3.678, -10.034], [1.61, 6.461, -10.034], [-6.376, 3.678, -8.114], [-0.007, 3.688, -8.091], [-3.175, 3.68, -8.091], [-1.598, 6.428, -8.091], [3.179, 3.674, -8.072], [-1.585, 0.91, -8.073], [1.597, 6.45, -8.073], [1.582, 2.752, -7.47], [-4.78, 2.771, -7.47], [-1.584, 8.271, -7.47], [-3.193, 5.518, -7.46], [0.002, 5.523, -7.46], [-1.591, 2.754, -7.46], [3.189, 5.519, -7.456], [-4.782, 2.765, -5.507], [-3.188, 5.521, -5.501], [-1.592, 2.76, -5.501], [0.001, 5.522, -5.501], [0.005, -0.004, -5.507], [1.591, 2.758, -5.507], [3.189, 5.521, -5.498], [-6.377, 3.68, -4.874], [3.186, 3.678, -4.874], [-3.188, 3.68, -4.873], [-1.595, 6.441, -4.873], [-1.591, 0.917, -4.874], [0.0, 3.681, -4.873], [1.594, 6.445, -4.874], [-6.377, 3.682, -2.917], [3.188, 3.682, -2.917], [-3.188, 3.682, -2.917], [-1.594, 6.443, -2.917], [-1.594, 0.92, -2.917], [0.0, 3.682, -2.917], [1.594, 6.443, -2.917], [-4.783, 2.761, -2.277], [-3.188, 5.522, -2.277], [-1.594, 2.761, -2.277], [0.0, 5.522, -2.277], [0.0, 0.0, -2.277], [1.594, 2.761, -2.277], [3.188, 5.522, -2.277], [-4.783, 2.761, -0.32], [-3.188, 5.522, -0.32], [-1.594, 2.761, -0.32], [0.0, 5.522, -0.32], [0.0, 0.0, -0.32], [1.594, 2.761, -0.32], [3.188, 5.522, -0.32], [-6.377, 3.682, 0.32], [3.188, 3.682, 0.32], [-3.188, 3.682, 0.32], [-1.594, 6.443, 0.32], [-1.594, 0.92, 0.32], [0.0, 3.682, 0.32], [1.594, 6.443, 0.32], [-6.377, 3.682, 2.277], [3.188, 3.682, 2.277], [-3.188, 3.682, 2.277], [-1.594, 6.443, 2.277], [-1.594, 0.92, 2.277], [0.0, 3.682, 2.277], [1.594, 6.443, 2.277], [-4.783, 2.761, 2.917], [-3.188, 5.522, 2.917], [-1.594, 2.761, 2.917], [0.0, 5.522, 2.917], [0.0, 0.0, 2.917], [1.594, 2.761, 2.917], [3.188, 5.522, 2.917], [-4.781, 2.764, 4.858], [-3.188, 5.527, 4.858], [-1.591, 2.766, 4.863], [0.001, 5.526, 4.859], [0.002, 0.0, 4.863], [1.594, 2.763, 4.858], [3.186, 5.526, 4.863], [-6.373, 3.684, 5.512], [3.186, 3.681, 5.512], [-3.19, 3.688, 5.512], [-1.594, 6.44, 5.518], [-1.594, 0.923, 5.508], [0.005, 3.687, 5.518], [1.589, 6.448, 5.518], [-6.364, 3.681, 7.443], [3.178, 3.676, 7.443], [-3.191, 3.699, 7.443], [-1.594, 0.924, 7.441], [0.01, 3.692, 7.453], [-1.594, 6.435, 7.453], [1.584, 6.453, 7.453], [3.178, 5.52, 8.084], [-1.584, 8.282, 8.083], [-1.596, 2.777, 8.084], [-3.201, 5.538, 8.134], [1.59, 2.749, 8.134], [-4.767, 2.77, 8.134], [-0.0, 5.526, 8.157], [3.153, 5.508, 9.99], [-1.557, 8.271, 9.989], [-1.595, 2.81, 9.99], [-3.224, 5.567, 10.063], [1.58, 2.718, 10.064], [-4.732, 2.78, 10.064], [0.0, 5.53, 10.096], [-1.594, 0.926, 10.56], [-1.619, 6.469, 10.747], [-0.005, 3.657, 10.747], [1.623, 6.461, 10.748], [-3.138, 3.741, 10.758], [3.117, 3.705, 10.758], [-6.357, 3.618, 10.758], [-1.595, 0.928, 12.404], [-1.7, 6.546, 12.662], [-0.03, 3.55, 12.662], [1.73, 6.491, 12.663], [2.83, 3.761, 12.681], [-6.262, 3.341, 12.681], [-2.945, 3.961, 12.681], [1.522, 2.298, 13.258], [-4.338, 2.938, 13.258], [-3.558, 5.829, 13.258], [-1.485, 2.524, 13.259], [3.347, 5.745, 13.26], [6.108, 5.557, 13.26], [0.097, 7.053, 13.296], [1.271, 4.683, 13.297], [-1.368, 4.852, 13.297], [-3.92, 3.236, 15.351], [1.567, 1.788, 15.352], [-4.026, 6.046, 15.352], [3.256, 6.033, 15.374], [-1.195, 2.458, 15.374], [5.905, 5.339, 15.374], [-1.516, 5.101, 15.396], [1.126, 4.432, 15.397], [0.384, 7.057, 15.396], [-3.73, 3.379, 17.346], [1.593, 1.555, 17.346], [0.524, 7.065, 17.372], [-1.067, 2.461, 17.36], [5.844, 5.23, 17.361], [-1.591, 5.22, 17.372], [3.191, 6.144, 17.36], [3.729, 3.38, 17.346], [1.064, 4.311, 17.373], [-2.131, 3.688, 18.33], [-4.784, 4.612, 18.324], [-4.253, 1.852, 18.33], [0.531, 2.77, 18.33], [-6.911, 2.776, 18.33], [-0.002, 5.532, 18.342], [-1.596, 0.93, 18.336], [-2.659, 6.452, 18.329], [2.66, 4.61, 18.33], [-0.536, 3.996, 19.295], [-3.19, 4.918, 19.295], [-2.661, 2.157, 19.298], [2.127, 3.079, 19.296], [-5.315, 3.08, 19.296], [1.598, 5.838, 19.296], [0.0, 1.242, 19.298], [-1.064, 6.766, 19.295], [4.254, 4.918, 19.298], [-5.3, 3.08, 21.307], [0.0, 1.242, 21.307], [-1.052, 6.775, 21.294], [-2.664, 2.157, 21.307], [4.253, 4.914, 21.307], [-3.201, 4.931, 21.306], [1.6, 5.82, 21.295], [2.118, 3.063, 21.307], [-0.553, 4.001, 21.294]]}, "structure_relaxed_in_r2scan": {"lattice_angstrom": [[6.377, 5.523, 0.0], [-7.971, 2.761, 0.0], [0.004, -3.67, 37.803]], "species": ["O", "O", "O", "O", "O", "O", "O", "O", "O", "Co", "Co", "Co", "Co", "Co", "Co", "Co", "Co", "Co", "O", "O", "O", "O", "O", "O", "O", "O", "O", "Ga", "Ga", "Ga", "Ga", "Ga", "Ga", "Ga", "N", "N", "N", "N", "N", "N", "N", "Ga", "Ga", "Ga", "Ga", "Ga", "Ga", "Ga", "N", "N", "N", "N", "N", "N", "N", "Ga", "Ga", "Ga", "Ga", "Ga", "Ga", "Ga", "N", "N", "N", "N", "N", "N", "N", "Ga", "Ga", "Ga", "Ga", "Ga", "Ga", "Ga", "N", "N", "N", "N", "N", "N", "N", "Ga", "Ga", "Ga", "Ga", "Ga", "Ga", "Ga", "N", "N", "N", "N", "N", "N", "N", "Ga", "Ga", "Ga", "Ga", "Ga", "Ga", "Ga", "N", "N", "N", "N", "N", "N", "N", "Ga", "Ga", "Ga", "Ga", "Ga", "Ga", "Ga", "N", "N", "N", "N", "N", "N", "N", "Ga", "Ga", "Ga", "Ga", "Ga", "Ga", "Ga", "N", "N", "N", "N", "N", "N", "N", "Ga", "Ga", "Ga", "Ga", "Ga", "Ga", "Ga", "N", "N", "N", "N", "N", "N", "N", "Ga", "Ga", "Ga", "Ga", "Ga", "Ga", "Ga", "O", "O", "O", "O", "O", "O", "O", "O", "O", "Pt", "Pt", "Pt", "Pt", "Pt", "Pt", "Pt", "Pt", "Pt", "O", "O", "O", "O", "O", "O", "O", "O", "O", "Co", "Co", "Co", "Co", "Co", "Co", "Co", "Co", "Co", "O", "O", "O", "O", "O", "O", "O", "O", "O", "Pt", "Pt", "Pt", "Pt", "Pt", "Pt", "Pt", "Pt", "Pt"], "cartesian_positions_angstrom": [[0.55, 2.176, -14.529], [-4.765, 3.954, -14.529], [-0.567, 7.668, -14.528], [-2.13, 3.06, -14.503], [0.006, 4.905, -14.503], [-2.66, 5.833, -14.503], [4.758, 5.859, -14.495], [2.697, 3.99, -14.496], [2.11, 6.708, -14.495], [0.004, 0.653, -13.581], [2.16, 2.428, -13.581], [-5.352, 2.434, -13.581], [-1.077, 6.131, -13.544], [-3.179, 4.282, -13.544], [-0.527, 3.386, -13.543], [4.275, 4.313, -13.522], [1.6, 5.182, -13.522], [-2.686, 1.542, -13.522], [-6.377, 3.679, -12.647], [-1.595, 4.599, -12.51], [1.132, 3.588, -12.508], [-3.833, 2.743, -12.508], [-2.083, 7.466, -12.508], [3.188, 5.519, -12.511], [-4.13, 5.502, -12.494], [0.454, 6.343, -12.493], [-1.108, 1.953, -12.494], [-3.227, 5.499, -10.723], [-1.556, 2.737, -10.723], [0.001, 5.565, -10.722], [-1.618, 8.222, -10.715], [1.554, 2.81, -10.715], [-4.719, 2.769, -10.715], [3.188, 5.521, -10.611], [-6.377, 3.68, -10.1], [-3.147, 3.681, -10.052], [-1.615, 6.405, -10.052], [-0.022, 3.716, -10.052], [-1.58, 0.896, -10.032], [3.161, 3.679, -10.032], [1.607, 6.466, -10.032], [-6.377, 3.68, -8.125], [-0.009, 3.691, -8.102], [-3.175, 3.683, -8.102], [-1.599, 6.429, -8.102], [3.178, 3.676, -8.085], [-1.585, 0.912, -8.085], [1.596, 6.453, -8.085], [1.581, 2.755, -7.464], [-4.78, 2.773, -7.464], [-1.584, 8.274, -7.464], [-3.193, 5.52, -7.454], [0.002, 5.526, -7.454], [-1.591, 2.756, -7.454], [3.188, 5.521, -7.45], [-4.783, 2.766, -5.512], [-3.189, 5.522, -5.506], [-1.594, 2.76, -5.506], [0.0, 5.523, -5.506], [0.005, -0.003, -5.512], [1.59, 2.758, -5.512], [3.188, 5.522, -5.503], [-6.377, 3.681, -4.866], [3.185, 3.679, -4.867], [-3.188, 3.681, -4.866], [-1.595, 6.442, -4.866], [-1.591, 0.918, -4.867], [-0.0, 3.682, -4.866], [1.594, 6.446, -4.867], [-6.377, 3.682, -2.917], [3.188, 3.682, -2.917], [-3.188, 3.682, -2.917], [-1.594, 6.443, -2.917], [-1.594, 0.92, -2.917], [0.0, 3.682, -2.917], [1.594, 6.443, -2.917], [-4.783, 2.761, -2.277], [-3.188, 5.522, -2.277], [-1.594, 2.761, -2.277], [0.0, 5.522, -2.277], [0.0, 0.0, -2.277], [1.594, 2.761, -2.277], [3.188, 5.522, -2.277], [-4.783, 2.761, -0.32], [-3.188, 5.522, -0.32], [-1.594, 2.761, -0.32], [0.0, 5.522, -0.32], [0.0, 0.0, -0.32], [1.594, 2.761, -0.32], [3.188, 5.522, -0.32], [-6.377, 3.682, 0.32], [3.188, 3.682, 0.32], [-3.188, 3.682, 0.32], [-1.594, 6.443, 0.32], [-1.594, 0.92, 0.32], [0.0, 3.682, 0.32], [1.594, 6.443, 0.32], [-6.377, 3.682, 2.277], [3.188, 3.682, 2.277], [-3.188, 3.682, 2.277], [-1.594, 6.443, 2.277], [-1.594, 0.92, 2.277], [0.0, 3.682, 2.277], [1.594, 6.443, 2.277], [-4.783, 2.761, 2.917], [-3.188, 5.522, 2.917], [-1.594, 2.761, 2.917], [0.0, 5.522, 2.917], [0.0, 0.0, 2.917], [1.594, 2.761, 2.917], [3.188, 5.522, 2.917], [-4.782, 2.763, 4.865], [-3.19, 5.525, 4.864], [-1.592, 2.765, 4.87], [-0.0, 5.524, 4.866], [0.001, -0.002, 4.87], [1.594, 2.762, 4.864], [3.185, 5.524, 4.87], [-6.373, 3.683, 5.512], [3.186, 3.68, 5.512], [-3.19, 3.687, 5.512], [-1.595, 6.439, 5.519], [-1.594, 0.922, 5.508], [0.005, 3.686, 5.519], [1.589, 6.448, 5.518], [-6.363, 3.681, 7.459], [3.177, 3.676, 7.459], [-3.192, 3.7, 7.459], [-1.595, 0.924, 7.455], [0.011, 3.692, 7.47], [-1.595, 6.434, 7.47], [1.583, 6.454, 7.469], [3.178, 5.52, 8.078], [-1.584, 8.283, 8.079], [-1.595, 2.776, 8.078], [-3.201, 5.539, 8.132], [1.59, 2.749, 8.132], [-4.766, 2.77, 8.131], [-0.0, 5.527, 8.154], [3.15, 5.504, 10.007], [-1.557, 8.268, 10.008], [-1.596, 2.809, 10.007], [-3.229, 5.566, 10.092], [1.58, 2.714, 10.091], [-4.731, 2.781, 10.09], [-0.001, 5.527, 10.124], [-1.596, 0.924, 10.543], [-1.622, 6.469, 10.738], [-0.006, 3.653, 10.736], [1.625, 6.461, 10.736], [-3.134, 3.739, 10.751], [3.114, 3.708, 10.754], [-6.359, 3.613, 10.752], [-1.596, 0.926, 12.399], [-1.71, 6.547, 12.684], [-0.029, 3.541, 12.683], [1.735, 6.5, 12.682], [2.828, 3.777, 12.723], [-6.273, 3.336, 12.718], [-2.932, 3.951, 12.716], [1.513, 2.318, 13.205], [-4.349, 2.92, 13.202], [-3.543, 5.816, 13.202], [-1.501, 2.52, 13.222], [3.355, 5.727, 13.225], [6.115, 5.572, 13.227], [0.083, 7.042, 13.261], [1.26, 4.707, 13.254], [-1.351, 4.848, 13.262], [-3.903, 3.216, 15.326], [1.557, 1.802, 15.328], [-4.033, 6.019, 15.324], [3.264, 6.005, 15.358], [-1.185, 2.455, 15.362], [5.902, 5.344, 15.359], [-1.525, 5.1, 15.378], [1.113, 4.455, 15.377], [0.375, 7.077, 15.377], [-3.724, 3.373, 17.321], [1.594, 1.558, 17.32], [0.522, 7.07, 17.346], [-1.061, 2.46, 17.344], [5.843, 5.229, 17.337], [-1.591, 5.214, 17.35], [3.194, 6.137, 17.336], [3.728, 3.37, 17.318], [1.065, 4.317, 17.35], [-2.126, 3.684, 18.313], [-4.782, 4.608, 18.302], [-4.252, 1.851, 18.308], [0.536, 2.771, 18.311], [-6.912, 2.775, 18.309], [-0.001, 5.534, 18.321], [-1.594, 0.927, 18.317], [-2.66, 6.447, 18.307], [2.662, 4.609, 18.309], [-0.533, 3.996, 19.284], [-3.19, 4.915, 19.284], [-2.661, 2.152, 19.286], [2.131, 3.075, 19.284], [-5.316, 3.077, 19.283], [1.6, 5.836, 19.282], [0.001, 1.24, 19.286], [-1.067, 6.766, 19.281], [4.255, 4.912, 19.284], [-5.296, 3.078, 21.292], [0.003, 1.24, 21.29], [-1.051, 6.775, 21.278], [-2.659, 2.158, 21.29], [4.253, 4.914, 21.289], [-3.197, 4.933, 21.292], [1.604, 5.818, 21.279], [2.123, 3.056, 21.292], [-0.545, 4.001, 21.28]]}}, {"contact_face": "(0001)", "contact_strains_percent": [-2.1, -2.1], "area_angstrom2": 26.4, "formula": "Co12Ga26N24O26Pt8", "electron_barrier_eV": 3.27, "hole_barrier_eV": -0.11, "interface_energy_J_per_m2": -1.24, "rough_electron_barrier_at_the_opposite_face_eV": 0.34, "k_mesh": [6, 6, 1], "largest_force_eV_per_angstrom": 0.046, "relaxation_settled": true, "thickest_mixed_layer_angstrom": 1.1, "contact_atoms": 46, "contact_atoms_over_3.6_angstrom_from_the_semiconductors": 29, "structure_from_the_learned_potential": {"lattice_angstrom": [[4.783, 2.761, 0.0], [-4.783, 2.761, 0.0], [4.19, 0.194, 39.779]], "species": ["O", "O", "O", "O", "Co", "Co", "Co", "Co", "O", "O", "O", "O", "Ga", "Ga", "Ga", "N", "N", "N", "Ga", "Ga", "Ga", "N", "N", "N", "Ga", "Ga", "Ga", "N", "N", "N", "Ga", "Ga", "Ga", "N", "N", "N", "Ga", "Ga", "Ga", "N", "N", "N", "Ga", "Ga", "Ga", "N", "N", "N", "Ga", "Ga", "Ga", "N", "N", "N", "N", "Ga", "N", "Ga", "Ga", "N", "O", "O", "Ga", "Ga", "O", "O", "O", "O", "Co", "Co", "Co", "Co", "O", "O", "O", "O", "Pt", "Pt", "Pt", "Pt", "O", "O", "O", "O", "Co", "Co", "Co", "Co", "O", "O", "O", "O", "Pt", "Pt", "Pt", "Pt"], "cartesian_positions_angstrom": [[1.596, 4.596, -14.528], [1.598, 1.849, -14.528], [3.999, 3.208, -14.527], [-0.807, 3.21, -14.527], [0.778, 3.22, -13.55], [-1.585, 1.815, -13.549], [0.813, 0.47, -13.55], [-1.592, 4.596, -13.54], [0.004, 1.836, -12.518], [-2.303, 3.175, -12.518], [-0.004, 4.694, -12.518], [2.315, 3.165, -12.518], [-0.003, 5.498, -10.689], [-1.61, 2.773, -10.688], [1.615, 2.766, -10.69], [-1.576, 0.93, -10.056], [0.003, 3.657, -10.055], [1.574, 0.926, -10.056], [0.0, 3.671, -8.09], [-1.587, 0.922, -8.09], [1.588, 0.921, -8.09], [1.598, 2.76, -7.466], [-1.599, 2.761, -7.466], [-0.0, 5.514, -7.466], [-1.595, 2.761, -5.506], [0.001, -0.002, -5.505], [1.596, 2.761, -5.506], [-3.189, 3.681, -4.877], [3.189, 3.681, -4.877], [-0.0, 3.68, -4.877], [-3.188, 3.682, -2.917], [3.188, 3.682, -2.917], [0.0, 3.682, -2.917], [-1.594, 2.761, -2.277], [0.0, 0.0, -2.277], [1.594, 2.761, -2.277], [-1.594, 2.761, -0.32], [0.0, 0.0, -0.32], [1.594, 2.761, -0.32], [-3.188, 3.682, 0.32], [3.188, 3.682, 0.32], [0.0, 3.682, 0.32], [-3.188, 3.682, 2.277], [3.188, 3.682, 2.277], [0.0, 3.682, 2.277], [-1.594, 2.761, 2.917], [0.0, 0.0, 2.917], [1.594, 2.761, 2.917], [-1.596, 2.759, 4.875], [-0.0, 0.004, 4.912], [1.598, 2.763, 4.911], [-3.173, 3.676, 5.482], [3.189, 3.699, 5.489], [-0.016, 3.673, 5.476], [1.59, 2.77, 7.901], [0.018, 3.693, 7.484], [-4.773, 2.755, 7.898], [1.576, 0.944, 7.501], [3.195, 3.657, 7.523], [-1.596, 2.765, 8.096], [3.634, 3.974, 10.684], [2.367, 1.339, 10.788], [-1.686, 2.727, 9.988], [2.985, 2.705, 11.717], [-0.593, 2.027, 13.343], [1.858, 3.363, 13.233], [4.135, 2.065, 13.237], [1.803, 0.651, 13.326], [1.01, 4.801, 14.221], [3.406, 3.428, 14.31], [1.007, 2.017, 14.257], [-1.396, 3.408, 14.258], [0.224, 0.636, 15.262], [-2.202, 2.038, 15.261], [0.214, 3.419, 15.25], [2.601, 2.035, 15.282], [0.212, 0.643, 17.256], [-2.19, 2.031, 17.256], [2.598, 2.028, 17.26], [0.207, 3.409, 17.243], [0.206, 0.649, 19.264], [-2.182, 2.029, 19.264], [2.599, 2.03, 19.27], [0.207, 3.409, 19.263], [1.802, 0.649, 20.253], [-0.59, 2.03, 20.251], [4.193, 2.029, 20.252], [1.801, 3.41, 20.252], [-1.386, 3.411, 21.24], [1.005, 2.031, 21.24], [1.005, 4.792, 21.24], [3.396, 3.412, 21.24], [3.39, 3.407, 23.244], [1.004, 4.795, 23.244], [1.004, 2.028, 23.246], [-1.383, 3.406, 23.244]]}, "structure_relaxed_in_r2scan": {"lattice_angstrom": [[4.783, 2.761, 0.0], [-4.783, 2.761, 0.0], [4.192, 0.19, 39.804]], "species": ["O", "O", "O", "O", "Co", "Co", "Co", "Co", "O", "O", "O", "O", "Ga", "Ga", "Ga", "N", "N", "N", "Ga", "Ga", "Ga", "N", "N", "N", "Ga", "Ga", "Ga", "N", "N", "N", "Ga", "Ga", "Ga", "N", "N", "N", "Ga", "Ga", "Ga", "N", "N", "N", "Ga", "Ga", "Ga", "N", "N", "N", "Ga", "Ga", "Ga", "N", "N", "N", "N", "Ga", "N", "Ga", "Ga", "N", "O", "O", "Ga", "Ga", "O", "O", "O", "O", "Co", "Co", "Co", "Co", "O", "O", "O", "O", "Pt", "Pt", "Pt", "Pt", "O", "O", "O", "O", "Co", "Co", "Co", "Co", "O", "O", "O", "O", "Pt", "Pt", "Pt", "Pt"], "cartesian_positions_angstrom": [[1.596, 4.598, -14.542], [1.598, 1.844, -14.544], [3.992, 3.212, -14.544], [-0.802, 3.215, -14.544], [0.783, 3.218, -13.563], [-1.585, 1.822, -13.563], [0.809, 0.47, -13.563], [-1.592, 4.598, -13.553], [0.002, 1.836, -12.533], [-2.307, 3.174, -12.524], [-0.002, 4.691, -12.524], [2.315, 3.167, -12.524], [-0.002, 5.5, -10.68], [-1.61, 2.772, -10.68], [1.614, 2.767, -10.68], [-1.576, 0.93, -10.054], [0.002, 3.658, -10.054], [1.575, 0.928, -10.054], [0.001, 3.672, -8.082], [-1.587, 0.923, -8.082], [1.587, 0.922, -8.082], [1.599, 2.762, -7.47], [-1.598, 2.762, -7.47], [0.0, 5.516, -7.469], [-1.595, 2.761, -5.498], [0.0, -0.002, -5.498], [1.596, 2.761, -5.498], [-3.189, 3.681, -4.886], [3.189, 3.681, -4.886], [0.0, 3.68, -4.886], [-3.188, 3.682, -2.917], [3.188, 3.682, -2.917], [0.0, 3.682, -2.917], [-1.594, 2.761, -2.277], [0.0, 0.0, -2.277], [1.594, 2.761, -2.277], [-1.594, 2.761, -0.32], [0.0, 0.0, -0.32], [1.594, 2.761, -0.32], [-3.188, 3.682, 0.32], [3.188, 3.682, 0.32], [0.0, 3.682, 0.32], [-3.188, 3.682, 2.277], [3.188, 3.682, 2.277], [0.0, 3.682, 2.277], [-1.594, 2.761, 2.917], [0.0, 0.0, 2.917], [1.594, 2.761, 2.917], [-1.596, 2.757, 4.876], [-0.001, -0.001, 4.898], [1.595, 2.761, 4.897], [-3.179, 3.675, 5.477], [3.189, 3.689, 5.485], [-0.012, 3.673, 5.474], [1.594, 2.771, 7.888], [0.008, 3.689, 7.479], [-4.769, 2.757, 7.89], [1.588, 0.938, 7.489], [3.202, 3.666, 7.51], [-1.595, 2.762, 8.096], [3.619, 3.964, 10.672], [2.374, 1.361, 10.738], [-1.694, 2.718, 9.98], [2.986, 2.695, 11.732], [-0.593, 2.026, 13.332], [1.859, 3.362, 13.223], [4.133, 2.063, 13.228], [1.806, 0.653, 13.315], [1.013, 4.804, 14.221], [3.406, 3.428, 14.31], [1.006, 2.016, 14.258], [-1.398, 3.406, 14.259], [0.223, 0.636, 15.266], [-2.201, 2.036, 15.266], [0.214, 3.42, 15.25], [2.601, 2.032, 15.281], [0.213, 0.642, 17.254], [-2.19, 2.03, 17.254], [2.598, 2.027, 17.258], [0.209, 3.409, 17.243], [0.206, 0.646, 19.272], [-2.183, 2.026, 19.272], [2.599, 2.026, 19.276], [0.207, 3.406, 19.268], [1.802, 0.646, 20.26], [-0.589, 2.027, 20.259], [4.193, 2.026, 20.259], [1.801, 3.406, 20.26], [-1.387, 3.407, 21.256], [1.004, 2.026, 21.256], [1.004, 4.787, 21.256], [3.396, 3.407, 21.257], [3.391, 3.404, 23.253], [1.005, 4.793, 23.252], [1.004, 2.026, 23.254], [-1.382, 3.404, 23.252]]}}], "notes_on_the_results": {"notes": ["at electron barriers under 0.29 eV the Fermi level is inside r²SCAN's own conduction band, whose electrons may hold the barrier up", "at hole barriers under 0.55 eV the Fermi level is inside r²SCAN's own valence band, whose holes may hold the barrier up", "a negative interface energy may mean that the two crystals gain by reacting, or may come from where a free chemical potential was put in its range. The barrier is that of the arrangements found, and another search could give a different one", "the search could add or remove atoms at the chemical potentials given, as if from a reservoir, and the interface energy includes what that gained; had the two crystals been their only source, with pure elements left over, the same cells would give 1.39 J/m², or less if those elements reacted in turn"]}, "run_times": ["structure search with the learned potential PET-MAD, 2 runs (96 to 214 atoms): 315 to 657 s each on 16 vCPUs (Intel Xeon).", "r²SCAN relaxation in our DFT code, 2 runs (96 to 214 atoms): 241 to 532 s each on 16 vCPUs (AMD EPYC, Intel Xeon).", "r²SCAN single point in our DFT code (214 atoms): 2,625 s on 16 vCPUs (Intel Xeon).", "r²SCAN single point in our DFT code (96 atoms): 207 s on 16 vCPUs (Intel Xeon)."]}